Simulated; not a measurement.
{"formula": "LaCuOSe", "space_group": "P4/nmm", "property": "large polarons", "method": {"name": "r²SCAN, by Fröhlich's model and Feynman's solution of it, from the band masses, the Born charges and the vibrations at Γ", "program": "dft", "known_error": "In our tests on six simple semiconductors and halides, the electrons' coupling lay within 20% of the value that follows from measurements in five (listed by Devreese, arXiv:cond-mat/0004497) and was half of it in CuCl (whose measured phonon we took from memory), and holes, edges of d or f bands and compounds of Pb, Bi or Po weren't tested."}, "notes": ["Spin–orbit coupling is left out. Where the edge is made of the p, d or f levels of Se, it can change a mass severalfold, and the other values change with the mass.", "Masses are in electron masses, at the polar phonons' energy from each band edge, and α is the Fröhlich coupling. The model leaves out short-range forces, which can trap a carrier whatever its α.", "The remaining notes are on the crystal's structure and ground state.", "r²SCAN puts Cu's and Ag's filled d levels too high, so such a compound's gap is typically 0.6 to 1.1 eV too narrow, and can close."], "structure": {"origin_choice": 2, "cell": {"a": 4.057, "c": 8.819}, "sites": [["La", "2c", 0.25, 0.25, 0.3597], ["Cu", "2a", 0.75, 0.25, 0], ["O", "2b", 0.75, 0.25, 0.5], ["Se", "2c", 0.25, 0.25, 0.8331]], "relaxed_in": "r²SCAN", "starting_structure": "a measured one from the Crystallography Open Database"}, "values": {"electron_frohlich_coupling": 1.49, "electron_polaron_binding_meV": 56, "electron_polaron_mass_m_e": 0.82, "hole_frohlich_coupling": 1.76, "hole_polaron_binding_meV": 66, "hole_polaron_mass_m_e": 1.2, "mean_longitudinal_polar_phonon_meV": 36}, "ground_state": {"method": "r²SCAN", "program": "dft", "energy_above_hull_meV_per_atom": 0, "magnetic_order": "none"}, "notes_on_the_results": {"notes": ["ε∞ is 7.15 and ε₀ is 19.7, and 1/ε∞ − 1/ε₀, as a mean over directions, is 0.0890. The longitudinal polar modes that screen most lie between 17 and 64 meV. One mean stands for them only roughly.", "Electrons, at Γ: the conductivity mass is 0.59, and α uses ⟨√m⟩² = 0.68. Summed over the polar modes, α is 1.49, and with a mean phonon of 37 meV the length √(ħ/2mω) is 12.3 Å. The polaron is bound by 55.7 meV, and its mass is 0.82. With the band's anisotropy, the coupling is taken to add to the polaron's mass as α = 1.76 would in a round band. By direction and band, the masses run from about 0.41 to 2.8 or more, so one mass stands for them only roughly.", "Holes, at Γ: the conductivity mass is 0.82, and α uses ⟨√m⟩² = 0.96, over 2 bands. Summed over the polar modes, α is 1.76, and with a mean phonon of 37 meV the length √(ħ/2mω) is 10.4 Å. The polaron is bound by 65.8 meV, and its mass is 1.2. With the band's anisotropy, the coupling is taken to add to the polaron's mass as α = 2.05 would in a round band. The bands' mixing, which is left out, would make the polaron heavier. By direction and band, the masses run from about 0.30 to 2.7 or more, so one mass stands for them only roughly."]}, "run_times": {"this_property": ["r²SCAN DFPT Γ-point phonons, permittivity and Born charges with their ground state (8 atoms, 100 k-points, 400-point k-mesh for the field's response in a reduced basis): 2.1 min on 16 vCPUs (Intel Xeon).", "r²SCAN single point with band energies (8 atoms, 64 k-points, bands at 49 k-points): 12 s on 4 vCPUs (Intel Xeon).", "Together these used 34 vCPU-minutes."]}}